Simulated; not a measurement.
{"material": "amorphous Ge₁₂Sb₁₁Ga₅Te₇₂", "family": "infrared chalcogenide glasses", "design": {"base": "Te", "second": "Ge", "second_percent": 12, "third": "Sb", "third_percent": 11, "fourth": "Ga", "fourth_percent": 5}, "nominal_atomic_percent": {"Ga": 5.0, "Ge": 12.0, "Sb": 11.0, "Te": 72.0}, "method": "A learned potential (a NEP) cooled 6 melts of about 100 atoms (starting temperature 1200 K) at 0.7 K/ps, under 0.3 GPa, and another, PET-MAD, annealed them. r²SCAN+rVV10 then relaxed each glass's atoms and volume at 0 K. The melts were cooled under a load, which was chosen to bring six trial glasses near their measured densities. So fast a quench leaves more disorder than a real glass has, and the composition may really crystallise or unmix. The cells were relaxed in r²SCAN+rVV10 at one k-point, without spin, first by VASP and then more tightly by our DFT code, which moved a cell's atoms by up to 0.30 Å. The density, the neighbours, the spectrum and HSE06's levels are our DFT code's, of the cells as it left them. The moduli, the formation energy and any dielectric constant are VASP's, of the cells as VASP had left them. A cell counts as relaxed if no force is over 0.15 eV/Å. A learned potential proposes how the ions follow a strain or a field, and directions in which it slides are pinned. That can leave one cell's modulus a fifth too high. The moduli are Voigt's averages, an upper bound. Neighbours are counted within 0.4 Å of the sum of their covalent radii but not across four-membered rings, and their means are over the atoms. The mean bond length averages each kind of bond's median. The formation energy is from the elements' crystals and molecules, whose runs had their own cutoff and k-meshes, with no correction. The electrons' responses are plain r²SCAN's. The spectrum is our DFT code's, of independent electrons on a 2×2×2 mesh, with the empty bands raised by HSE06's shift. Tauc's line is fitted where α is 100,000 to 400,000 per cm. The index is at 1550 nm, from that spectrum alone. The index leaves out the defects' absorption, below the Tauc gap or under 0.25 eV in r²SCAN. A nearly gapless cell's index can be a fifth from the others'. The gap between a cell's HSE06 levels is left out where its gap at Γ in r²SCAN+rVV10 is under 0.25 eV, as such a cell may have a lower state with spin. In plain r²SCAN the mean gap of the cells whose HSE06 gaps are given is 0.46 eV at Γ, but 0.21 eV on the spectrum's mesh, so a gap at Γ can overstate a cell's band gap.", "check_against_measurements": {"summary": "Against measurements on chalcogenide films and glasses, this method's mean error, and its root-mean-square error in a change, were: density 3% low and 4% (32 cases, and 1 with no value); Young's modulus 14% low and 20% (32 cases); index 7% high and 11% (18 cases); dielectric constant κ 4% high and 24% (8 cases, and 2 with no value); Tauc gap 22% low and 29% (27 cases). Over amorphous materials of all sorts, they were 1% high and 2% for 50 bond lengths, and 1% high and 13% for 53 coordination numbers. Between like materials the Tauc gap did no better than predicting no change. There were too few cases to judge dielectric constant κ. No formation energy or thermal conductivity was compared. The check didn't have our DFT code's relaxation, spectra and levels, so the errors with those are untested.", "properties": {"density": {"bar": "met", "least_change_taken_as_resolved": "10%"}, "Young's modulus": {"bar": "missed, with an error in a change of 20%, against a bar of 13% and 44% for predicting no change", "least_change_taken_as_resolved": "22%"}, "refractive index": {"bar": "missed, with an error in a change of 11%, against a bar of 3.5% and 22% for predicting no change", "least_change_taken_as_resolved": "13%"}, "mean bond length": {"bar": "missed, with an error in a change of 2.7% among films, against a bar of 2% and 22% for predicting no change", "least_change_taken_as_resolved": "4%"}, "mean coordination number": {"bar": "missed, with an error in a change of 13% (15% among films), against a bar of 10% and 69% for predicting no change", "least_change_taken_as_resolved": "17%"}}, "failed": {"Tauc gap, between like materials": "an error in a change of 29%, against a bar of 9% and 24% for predicting no change"}}, "density_g_per_cm3": {"mean": 5.619, "standard_error": 0.011, "cells": 6}, "youngs_modulus_gpa": null, "refractive_index": null, "tauc_gap_ev": {"mean": 0.571, "standard_error": 0.066, "cells": 6}, "mean_coordination": {"mean": 2.623, "standard_error": 0.019, "cells": 6}, "mean_bond_length_angstrom": {"mean": 2.763, "standard_error": 0.005, "cells": 6}, "formation_energy_ev_per_atom": {"mean": 0.008, "standard_error": 0.003, "cells": 6}, "reuss_lower_bound_on_youngs_modulus_gpa": null, "neighbours": {"Ga": {"Te": {"number": 4.0, "median_distance_angstrom": 2.639}}, "Ge": {"Ge": {"number": 0.056, "median_distance_angstrom": 2.473}, "Sb": {"number": 0.028, "median_distance_angstrom": 2.713}, "Te": {"number": 3.458, "median_distance_angstrom": 2.649}}, "Sb": {"Ge": {"number": 0.03, "median_distance_angstrom": 2.713}, "Sb": {"number": 0.03, "median_distance_angstrom": 2.909}, "Te": {"number": 3.121, "median_distance_angstrom": 2.888}}, "Te": {"Ga": {"number": 0.278, "median_distance_angstrom": 2.639}, "Ge": {"number": 0.576, "median_distance_angstrom": 2.649}, "Sb": {"number": 0.477, "median_distance_angstrom": 2.888}, "Te": {"number": 0.958, "median_distance_angstrom": 2.85}}}, "spectrum": {"note": "Near and below the gap it includes the defect states that so fast a quench leaves. There one cell's transition can dominate, and so coarse a mesh can exaggerate it. Points that those lowest transitions dominate are left out.", "photon_energy_ev": [0.1, 1.1, 1.6, 2.1, 2.6, 3.1, 3.6], "epsilon_2": [0.0, 8.121, 13.76, 17.174, 17.511, 15.943, 13.296]}, "each_cells_hse06_gap_between_levels_at_gamma_ev": [null, 0.884, 0.417, 0.914, 0.814, 0.496], "hse06_shift_of_the_spectrum_ev": 0.295, "each_cells_refractive_index": null, "notes_on_the_results": {"why_null": "Values of youngs_modulus_gpa, reuss_lower_bound_on_youngs_modulus_gpa, refractive_index and each_cells_refractive_index that aren't known to be sound are left out.", "remarks": ["Cell 1 gave no response to a field. As VASP had left it, its gap in r²SCAN is under 0.25 eV, which is too narrow for a finite field.", "Cell 2 gave no response to a field. The electrons didn't reach self-consistency.", "Cell 3 gave no response to a field. As VASP had left it, its gap in r²SCAN is under 0.25 eV, which is too narrow for a finite field.", "Cell 4 gave no response to a field. As VASP had left it, its gap in r²SCAN is under 0.25 eV, which is too narrow for a finite field.", "HSE06's highest filled and lowest empty levels at Γ may be a defect's.", "HSE06's shift is how much further apart it puts the six levels on each side of the gap, on average, than r²SCAN does.", "Tauc's line is fitted to the cells' mean r²SCAN spectrum of independent electrons, raised by HSE06's shift, where α is 100,000 to 400,000 cm⁻¹.", "The cells that have a spectrum have a mean density of 5.619 g/cm³."]}, "run_times": ["melt and quench on a learned NEP in LAMMPS, and an anneal on PET-MAD-S 1.6, 6 runs (100 atoms): 866 to 1,266 s each on 4 vCPUs (AMD EPYC).", "r²SCAN+rVV10 relaxation in our DFT code, 6 runs (100 atoms): 64 to 248 s each on 8 vCPUs (AMD EPYC, Intel Xeon).", "r²SCAN optical spectrum and HSE06 levels in our DFT code, 6 runs (100 atoms): 139 to 350 s each on 16 vCPUs (AMD EPYC, Intel Xeon)."]}